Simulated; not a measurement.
{"formula": "C11H15N3O7", "space_group": "P-1", "property": "refractive index and optical absorption", "method": {"name": "r²SCAN+rVV10 by independent particles, moved to HSE06's gap, without excitons, local fields, phonons or spin–orbit coupling", "program": "dft", "known_error": "In our tests on three crystals of molecules or rare-gas atoms the refractive index was 6 to 9% too high, partly because their relaxed cells are denser than the measured ones."}, "notes": ["Local fields, which are strong in a molecule or a molecular ion, would lower the index most along its bonds, and can halve the birefringence, though they hardly changed a carbonate's.", "The onsets rest on HSE06's gap, which is too narrow in such crystals, and leave out excitons, which lower a real edge and so take back much of that error, or reverse it. In our two tests, that gap lay 0.3 and 0.4 eV above the measured edge of absorption.", "Coordinates of k are in the reciprocal axes of the conventional cell.", "The remaining notes are on the crystal's structure and ground state.", "In a crystal of molecules, the gap in r²SCAN+rVV10 was typically 35 to 45% narrower than by G₀W₀ in our tests."], "values": {"refractive_index_at_long_wavelengths": 1.78, "electronic_permittivity": 3.16, "refractive_index_at_589_nm": 1.87, "refractive_index_at_589_nm_by_polarisation": {"at 27° from a": 1.51, "at 58° from c": 1.96, "at 30° from b": 2.1}, "birefringence_at_long_wavelengths": 0.463, "birefringence_at_589_nm": 0.591, "abbe_number": 8.6, "onset_of_direct_absorption_at_1_per_μm_eV": 3.18, "onset_above_band_gap_eV": 0.05, "onset_of_direct_absorption_at_10_per_μm_eV": 3.18, "direct_absorption_at_589_nm_per_μm": 0, "efficiency_of_an_ideal_solar_cell_0.5_μm_thick_by_direct_absorption_percent": 2.9}, "structure": {"cell": {"a": 7.119, "b": 9.856, "c": 10.608, "alpha": 66.45, "beta": 79.69, "gamma": 72.02}, "sites": [["C", "2i", 0.0277, 0.2996, -0.0025], ["C", "2i", 0.1134, 0.851, 0.3356], ["C", "2i", 0.1748, 0.7281, 0.9846], ["C", "2i", 0.1797, 0.578, 0.3778], ["C", "2i", 0.1837, 0.6879, 0.4256], ["C", "2i", 0.2446, 0.423, 0.4581], ["C", "2i", 0.2532, 0.6483, 0.5593], ["C", "2i", 0.3132, 0.3765, 0.587], ["C", "2i", 0.3157, 0.4851, 0.6375], ["C", "2i", 0.4186, 0.8495, 0.8054], ["C", "2i", 0.4306, 0.9639, 0.8631], ["H", "2i", 0.0398, 0.3549, 0.0656], ["H", "2i", 0.0517, 0.3757, 0.8916], ["H", "2i", 0.1448, 0.1927, 0.0179], ["H", "2i", 0.126, 0.6133, 0.2774], ["H", "2i", 0.112, 0.922, 0.8088], ["H", "2i", 0.1821, 0.8979, 0.4743], ["H", "2i", 0.1812, 0.7936, 0.0448], ["H", "2i", 0.2125, 0.761, 0.7758], ["H", "2i", 0.2916, 0.6213, 0.0142], ["H", "2i", 0.3103, 0.0683, 0.8295], ["H", "2i", 0.3641, 0.2559, 0.6481], ["H", "2i", 0.4247, 0.9171, 0.9752], ["H", "2i", 0.4417, 0.8927, 0.6934], ["H", "2i", 0.4294, 0.0055, 0.1743], ["H", "2i", 0.4727, 0.2603, 0.153], ["O", "2i", 0.044, 0.8896, 0.2246], ["O", "2i", 0.1272, 0.9549, 0.3793], ["O", "2i", 0.1726, 0.3533, 0.2939], ["O", "2i", 0.2615, 0.7512, 0.5987], ["O", "2i", 0.2822, 0.1729, 0.4854], ["O", "2i", 0.3674, 0.5155, 0.8323], ["O", "2i", 0.4835, 0.2911, 0.8192], ["N", "2i", 0.2197, 0.8179, 0.8372], ["N", "2i", 0.2335, 0.3086, 0.4092], ["N", "2i", 0.3935, 0.4274, 0.7712]], "relaxed_in": "r²SCAN+rVV10", "starting_structure": "a measured one from the Crystallography Open Database"}, "ground_state": {"method": "r²SCAN+rVV10", "program": "dft", "energy_above_hull_meV_per_atom": 352, "magnetic_order": "none"}, "notes_on_the_results": {"notes": ["Every transition is moved up by 0.76 eV, which makes the least direct gap 3.18 eV, as in HSE06. The band gap in HSE06 is 3.12 eV, and without phonons nothing is absorbed between the two.", "The transition across r²SCAN+rVV10's least direct gap, at the zone-boundary point k = (0.5, 0.5, 0.5), is weak: its Kane energy 2|p|²/m is 0.39 eV, as a mean over polarisations. The first transition at that point whose mean Kane energy is 1 eV or more lies 0.59 eV higher. But absorption is strong just above that gap, so the transition across the least direct gap doesn't describe the edge.", "Some polarisation reaches 1 per μm at 3.18 eV, and each has done so by 4.48 eV. But they don't all reach it at once until 4.67 eV.", "Up to 10 eV, the mean ε₂, smoothed by 0.1 eV, has 6 peaks, of which the lowest in energy and the most prominent are 4.5 at 3.7 eV, 1.8 at 4.7 eV, 2.4 at 5.4 eV and 1.7 at 6.3 eV.", "Sunlight (AM1.5G) offers 1.3 mA/cm² above the band gap of 3.12 eV, of which a film 500 nm thick on a mirror, with no reflection at its front, absorbs 1.1 by direct transitions. With only the radiative loss of a perfect absorber with that gap, a film's efficiency would be 2.9%.", "The remaining notes are on the crystal's structure and ground state.", "Its volume ends 7% smaller than in the measured structure from which it began. The calculation leaves out thermal and zero-point expansion."]}, "run_times": {"this_property": ["HSE06 single point with band energies (72 atoms, 18 k-points, bands at 6 k-points): 46 s on 32 vCPUs (Intel Xeon).", "r²SCAN+rVV10 single point with independent-particle optics (72 atoms, 36 k-points, 280 bands, k·p interpolation between the k-points): 86 s on 16 vCPUs (Intel Xeon).", "r²SCAN+rVV10 single point with independent-particle optics (72 atoms, 36 k-points, 1 k-point for the optics, 91 empty bands): 55 s on 16 vCPUs (Intel Xeon).", "Together these used 62 vCPU-minutes."]}}